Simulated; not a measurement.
{"formula": "RhS2O6F2", "space_group": "P-1", "property": "altermagnetism and spin splitting", "method": {"name": "r²SCAN+rVV10", "program": "dft", "known_error": "Its classing of a given order agreed with a second analysis for all 137 antiferromagnets in our tests, so it is as sure as the calculated order and structure."}, "notes": ["These values belong to the calculated collinear order, which may well not be the real one, and another order would have others.", "The remaining notes are on the crystal's structure and ground state.", "Without a U, the gap in r²SCAN+rVV10 of a compound with moments on an open d shell can be several times too narrow.", "r²SCAN+rVV10 can choose the wrong magnetic order, or give one to a crystal that really has none."], "caution": "The crystal's structure or ground state is in some doubt; see the notes after the results.", "values": {"is_altermagnet": false, "largest_spin_moment_within_a_sphere_μB": 0.71}, "structure": {"cell": {"a": 4.813, "b": 4.977, "c": 6.914, "alpha": 92.56, "beta": 90.91, "gamma": 118.11}, "sites": [["Rh", "1a", 0, 0, 0], ["S", "2i", 0.3414, 0.6764, 0.7635], ["O", "2i", 0.0557, 0.6893, 0.8179], ["O", "2i", 0.34, 0.3943, 0.7989], ["O", "2i", 0.3688, 0.0438, 0.1801], ["F", "2i", 0.3284, 0.6851, 0.5387]], "relaxed_in": "r²SCAN+rVV10", "starting_structure": "a calculated one from the Alexandria database"}, "ground_state": {"method": "r²SCAN+rVV10", "program": "dft", "energy_above_hull_meV_per_atom": 46, "magnetic_order": "antiferromagnetic", "kind_of_order_is_decided_in_this_method": false}, "notes_on_the_results": {"notes": ["In the calculated order, spins are opposed in all of the Rh–Rh pairs at 4.81 Å and in all at 4.98 Å. The real crystal's pattern can be another.", "It isn't an altermagnet, since a translation takes one spin's atoms to the other's, which makes the two spins' bands the same at every k-point. None of the orders that were searched is one.", "The remaining notes are on the crystal's structure and ground state.", "The crystal's relaxation began in space group P-3 with 11 atoms in the primitive cell, and didn't keep that symmetry.", "The magnetic order is undecided, since the lowest states are too close to rank with confidence.", "The ground state leaves out spin–orbit coupling, which is strong on Rh, and can change or remove the moments, and with them the order and any gap."]}}